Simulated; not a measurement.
{"fragment": "Mo(cyclo[CCHCHCHCHCH])(C6H6)", "formula": "MoC12H11", "abbreviations": {"C6H6": "benzene, C6H6"}, "face": "Mo(321)", "about": "Part of a network of reactions for the thermal atomic layer deposition of Mo on itself. The slab was cut from the crystal at rev-vdW-DF2's lattice (a = 3.149 Å), and is 8.2 Å thick, with its lowest 45% of atoms held. It has narrow (110) terraces, between close-packed steps. In rev-vdW-DF2's tests of this slab with Cl, CO and an adatom, a finer k-mesh than the energies' moved an energy of adsorption by up to 0.02 eV (0.9%), a wider cell (where the site was the same) by 0.010 eV (0.5%), and more held layers by 0.007 eV (0.4%), where the percentages are of those energies' mean size.", "method": "Plane-wave PAW DFT. rev-vdW-DF2 made the structures and vibrations, from starts that learned potentials proposed, and r²SCAN+rVV10, optB88-vdW and RPBE are single points on those structures. optB88-vdW is close kin to rev-vdW-DF2, so their agreement shows little, and RPBE has no dispersion, so it binds large fragments too weakly. A star marks what is adsorbed. Each fragment is alone in its cell on a clean face, where a film that grows is crowded and rough. Energies are electronic, with no zero-point energy unless they say so. The slab is Mo99, with its lowest 45 atoms held, in a cell of 1.67 nm² by 25 Å, with a dipole correction. Its k-mesh is 2×2 shifted for structures and 2×2 shifted for energies, which are extrapolated from a Gaussian smearing of 0.2 eV. Each energy had a search for lower electronic states. rev-vdW-DF2's also tested for a magnet, and the other methods have spin only where it found one. Free molecules and solids were relaxed in rev-vdW-DF2 too, in cells and meshes of their own, and each method has one cutoff for them and the slab. Atoms count as bonded within 1.22 times the sum of their covalent radii plus 0.1 Å, and hollows of different stacking aren't told apart. Wavenumbers are with the slab held still, so by the reduced mass the stretch of a bond to one of its atoms is too low, by up to about half where that atom is much the lighter.", "search": "The learned potential PET-MAD relaxed 112 starts, which were made by docking it at random sites. It then tried 96 changes to the lowest. Another learned potential relaxed 144 more starts. DFT relaxed 5 of the proposed structures. Its state came from none of those searches' starts, but from a second search or a saddle's descent.", "known_errors": ["Against 9 binding energies of H, O and small molecules on Ru, Rh and Ir, derived from measurements, the mean absolute error was 0.33 eV (29% of the mean size) in rev-vdW-DF2, 0.49 (43%) in r²SCAN+rVV10, 0.33 (29%) in optB88-vdW and 0.29 (25%) in RPBE. In rev-vdW-DF2, all of them were too strong. RPBE's error is mostly that of NH₃ and two alkanes, which it binds too weakly or not at all. In rev-vdW-DF2, 7 differences between them of over 0.2 eV (0.61 on average) were 25% off, and 100% had the right sign. So rev-vdW-DF2 missed our pass mark (0.2 eV and 25%, with differences under 50% off and 85% right in sign). Trends between faces are barely tested. No measured case had a halogen, a precursor or a large ligand, or was on Mo or a compound.", "In all 26 whole reactions that were checked against tabulated enthalpies (of metal halides, carbonyls and RuO₄), all four methods put the way from the gaseous precursor to the film too far uphill, by a mean 1.6 to 1.9 eV a molecule (47% to 57% of the mean size). Their spread doesn't show this error, and how it's shared among the steps is unknown.", "A random 75 early fragments were searched again, about three times as hard and from another seed. In rev-vdW-DF2 that found a state over 0.1 eV lower (3% of a mean formation energy) in 6 of them, by at most 0.8 eV. The larger ones among them had had about 50 to 65 starts on PET-MAD, where later ones have 112."], "first_starts_that_became_something_else_on_PET-MAD": {"Mo(cyclo[CCHCHCHCHCH])2* + H*": 4, "Mo(cyclo[CCCHCHCHCH])(C6H6)* + H*": 2, "MoH(cyclo[CCHCHCHCHCH])(cyclo[CCCHCHCHCH])* + H*": 2, "MoH(cyclo[CCCHCHCHCH])(C6H6)*": 2, "others": 3}, "formation_energy_eV": {"reaction": "Mo(solid) + 12 CH4(g) → Mo(cyclo[CCHCHCHCHCH])(C6H6)* + 18.5 H2(g)", "rev-vdW-DF2": 8.69, "r²SCAN+rVV10": 9.97, "optB88-vdW": 8.83, "RPBE": 12.84, "range": "4.15 eV, 41% of their mean size (1.28 eV without RPBE)", "signs": "agree"}, "in_rev-vdW-DF2": {"bonded": "Mo to 6 Mo; C to 1 Mo (×7); C to 2 Mo (×4)", "bonds_to_the_slab_Å": {"Mo1–Mo(s)": [2.5, 2.58, 2.82, 2.96, 3.06, 3.25], "C4–Mo(s)": [2.59], "C6–Mo(s)": [2.28], "C8–Mo(s)": [2.51], "C10–Mo(s)": [2.22], "C12–Mo(s)": [2.56], "C14–Mo(s)": [2.21], "C15–Mo(s)": [2.44, 2.5], "C17–Mo(s)": [2.39, 2.49], "C19–Mo(s)": [2.22], "C21–Mo(s)": [2.55, 2.63], "C23–Mo(s)": [2.4, 2.7]}, "own_bonds_Å": {"Mo1–C2": 2.19, "Mo1–C4": 2.61, "C2–C4": 1.43, "C4–C6": 1.44, "C6–C8": 1.46, "C8–C10": 1.43, "Mo1–C12": 2.47, "C2–C12": 1.46, "C10–C12": 1.46, "Mo1–C14": 2.16, "C14–C15": 1.44, "C15–C17": 1.48, "C17–C19": 1.45, "C19–C21": 1.43, "C14–C23": 1.45, "C21–C23": 1.45}, "bader_charge_e": -1.51, "bader_charges_e": {"Mo1": 0.6, "C2": -0.18, "C4": -0.13, "C6": -0.18, "C8": -0.15, "C10": -0.18, "C12": -0.22, "C14": -0.43, "C15": -0.23, "C17": -0.26, "C19": -0.18, "C21": -0.17, "C23": -0.2}, "work_function_eV": {"clean": 4.46, "with_it": 3.84}, "d_band_centre_of_the_bonded_atoms_when_clean_eV": -0.19, "largest_move_of_a_slab_atom_Å": 0.18, "wavenumbers_cm-1": "81 88 100 129 145 159 175 189 225 232 247 254 264 269 344 362 435 502 506 533 545 558 578 615 626 675 688 690 706 726 762 797 822 827 829 851 863 888 910 923 943 949 963 972 1074 1078 1081 1098 1109 1210 1258 1277 1297 1301 1328 1338 1354 1373 1376 1386 1415 2973 2980 2987 2999 3033 3052 3053 3062 3071 3076 3089", "poses_and_their_eV_above_it_on_the_structures_mesh": [["Mo to 6 Mo; C to 1 Mo (×7); C to 2 Mo (×4)", 0.0], ["Mo to 6 Mo; C to 1 Mo (×3); C to 2 Mo (×6)", 0.26], ["Mo to 6 Mo; C to 1 Mo (×5); H to 1 Mo; C to 2 Mo (×2)", 0.57], ["Mo to 6 Mo; C to 1 Mo (×6); C to 2 Mo (×3); H to 1 Mo", 0.63], ["Mo to 6 Mo; C to 1 Mo (×4); C to 3 Mo (×2); H to 1 Mo (×2); C to 2 Mo (×4)", 0.77]], "structure_Å": "Mo1 0.00 0.00 0.90; C2 0.15 -0.81 2.93; H3 -0.15 -0.03 3.63; C4 1.53 -1.08 2.71; H5 2.27 -0.40 3.13; C6 1.98 -2.36 2.24; H7 3.02 -2.65 2.40; C8 1.00 -3.42 2.03; H9 1.36 -4.45 2.03; C10 -0.39 -3.18 2.27; H11 -1.03 -4.00 2.59; C12 -0.81 -1.78 2.41; H13 -1.87 -1.62 2.64; C14 0.23 2.05 1.51; C15 -0.97 2.82 1.73; H16 -1.86 2.26 2.07; C17 -0.95 4.27 2.01; H18 -1.80 4.69 2.58; C19 0.33 4.92 2.22; H20 0.39 5.80 2.86; C21 1.51 4.22 1.83; H22 2.48 4.62 2.16; C23 1.46 2.83 1.42; H24 2.40 2.27 1.42; Mo(s) -0.61 -0.63 -1.53; Mo(s) 1.79 0.75 -1.47; Mo(s) -2.63 0.97 -0.74; Mo(s) -0.24 2.37 -0.62; Mo(s) -0.48 -2.81 0.09; Mo(s) 1.95 -1.39 0.17; Mo(s) -2.30 4.00 0.06; Mo(s) 0.11 5.41 0.06; Mo(s) 2.15 3.77 -0.68"}, "notes_on_the_results": {"doubts": ["It has a ring that lies on the slab, and holds its Mo by only one carbon, so it's well on the way to splitting."]}, "run_times": ["a search for a fragment's poses with the learned potential PET-MAD (123 atoms): 2,745 s on 16 vCPUs (Intel Xeon).", "relaxations with a learned potential, and not DFT (123 atoms): 24 s on one shared H100.", "rev-vdW-DF2 relaxation of a slab, 6 runs (99 to 123 atoms): 82 to 1,061 s each on 16 vCPUs (AMD EPYC, AMD EPYC 9755, Intel Xeon).", "rev-vdW-DF2 single point on a slab, with a search for lower electronic states, 3 runs (99 to 123 atoms): 57 to 1,128 s each on 16 vCPUs (AMD EPYC, AMD EPYC 9755).", "r²SCAN+rVV10 single point on a slab, with a search for lower electronic states, 2 runs (99 to 123 atoms): 197 to 622 s each on 16 vCPUs (AMD EPYC, AMD EPYC 9755).", "optB88-vdW single point on a slab, with a search for lower electronic states, 2 runs (99 to 123 atoms): 90 to 171 s each on 16 vCPUs (AMD EPYC, AMD EPYC 9755).", "RPBE single point on a slab, with a search for lower electronic states, 2 runs (99 to 123 atoms): 51 to 145 s each on 16 vCPUs (AMD EPYC, AMD EPYC 9755).", "rev-vdW-DF2 force constants of an adsorbate by finite differences in the DFT code, 4 runs (123 atoms): 1,838 to 3,251 s each on 16 vCPUs (AMD EPYC 9755, Intel Xeon 6975P-C, Intel Xeon Platinum 8488C)."]}